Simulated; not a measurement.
{"formula": "CaNi12B6", "space_group": "R-3m", "property": "plasma frequency and Fermi velocity", "method": {"name": "r²SCAN", "program": "The DFT code and BoltzTraP2 26.3.1", "known_error": "In our tests on 28 metals, its plasma frequencies missed the measured ones by 13% in the median and were mostly too high, most of all in the magnets Fe and FeSn, at 1.7 and 2.6 times the measured."}, "notes": ["BoltzTraP2 interpolated the bands from 358 irreducible k-points. The sums over the Fermi surface are at 300 K, without spin–orbit coupling. The plasma frequency is Drude's, unscreened. All electrons are taken to have one mean free path λ, which isn't calculated. Correlations that make electrons heavier are left out."], "structure": {"cell": {"a": 9.448, "c": 7.328}, "sites": [["Ca", "3a", 0, 0, 0], ["Ni", "18g", 0.3689, 0, 0.5], ["Ni", "18h", 0.0897, 0.9103, 0.367], ["B", "18h", 0.1433, 0.8567, 0.6217]], "relaxed_in": "r²SCAN", "starting_structure": "a measured one from the Crystallography Open Database"}, "values": {"plasma_frequency_eV": 3.25, "rms_fermi_velocity_1e5_m_per_s": 3.0, "resistivity_times_mean_free_path_1e-16_ohm_m2": 14.5, "lowest_plasma_frequency_eV": 3.24, "highest_plasma_frequency_eV": 3.28, "resistivity_times_mean_free_path_along_best_axis_1e-16_ohm_m2": 14.1, "resistivity_times_mean_free_path_along_worst_axis_1e-16_ohm_m2": 14.6}, "ground_state": {"method": "r²SCAN", "program": "dft", "energy_above_hull_meV_per_atom": 0, "magnetic_order": "none"}, "notes_on_the_results": {"notes": ["The plasma frequency is 3.24 eV in the ab plane and 3.28 along c, with a root mean square of 3.25.", "The resistivity times λ is 14.6 × 10⁻¹⁶ Ω m² in the ab plane and 14.1 along c, with a harmonic mean of 14.5."]}, "run_times": {"this_property": ["r²SCAN single point with band energies, 5 runs (19 atoms, 275 k-points): from 8 s (bands at 55 k-points) to 28 s (bands at 320 k-points) on 16 vCPUs (AMD EPYC), summing to 99 s.", "BoltzTraP2, band interpolation and Boltzmann transport, 3 runs (19 atoms): from 3 s (7 bands, 55 irreducible k-points) to 4 s (8 bands, 358 irreducible k-points) on 4 vCPUs (Intel Xeon), summing to 10 s.", "Together these used 27 vCPU-minutes."]}}